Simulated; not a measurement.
{"formula": "SnB4O7", "space_group": "Pmn2_1", "property": "point defect", "of": {"defect": "B vacancy", "site": ["B", "4b", 0.2489, 0.8238, 0.9143]}, "method": {"name": "HSE06 supercell at one k-point, with the atoms held where r²SCAN left them after a search in PBEsol, and corrected for its size", "program": "VASP 6.6.1, with our DFT code for the band gap and the permittivities, and pydefect 0.10.1 for the correction"}, "notes": ["At a charge of −1 or above, the vacancy's holes can bond the anions around it in many ways. So further starting structures brought those anions together, or moved one towards the empty site. The most promising new structures, if any, were also relaxed in r²SCAN, and count where it finds them clearly lower. A still lower one isn't ruled out.", "Each charge's spin was chosen at a k-point that splits degenerate levels, and in PBEsol unless another came close there, so a higher one may be the true one. Only the nearest neighbours are listed, so longer bonds may be left out.", "The remaining notes are on the crystal's structure and ground state.", "The measured crystal that matches it was made under high pressure, and may be only metastable at normal pressure.", "The gap in r²SCAN is typically 20 to 30% too narrow, by our tests."], "caution": "Some of these results are doubtful; see the notes after them.", "structure": {"cell": {"a": 10.872, "b": 4.451, "c": 4.237}, "sites": [["Sn", "2a", 0, 0.1705, 0], ["B", "4b", 0.1227, 0.6721, 0.445], ["B", "4b", 0.2489, 0.8238, 0.9143], ["O", "2a", 0, 0.768, 0.3361], ["O", "4b", 0.1382, 0.7273, 0.7744], ["O", "4b", 0.143, 0.3591, 0.3645], ["O", "4b", 0.2189, 0.8713, 0.2684]], "relaxed_in": "r²SCAN", "starting_structure": "a measured one from the Crystallography Open Database"}, "values": {"host_band_gap_eV": 4.79, "stable_charges": [1, 0, -1, -2, -3], "transition_levels": [{"charges": "+1/0", "above_valence_band_eV": 0.23, "below_conduction_band_eV": 4.57}, {"charges": "0/-1", "above_valence_band_eV": 0.57, "below_conduction_band_eV": 4.22}, {"charges": "-1/-2", "above_valence_band_eV": 0.88, "below_conduction_band_eV": 3.92}, {"charges": "-2/-3", "above_valence_band_eV": 1.26, "below_conduction_band_eV": 3.53}]}, "ground_state": {"method": "r²SCAN", "program": "our DFT code", "energy_above_hull_meV_per_atom": 0, "magnetic_order": "none"}, "notes_on_the_results": {"notes": ["Charges from +1 to −3 were calculated, in a supercell of 120 atoms whose images lie 9.6 Å apart. There, at one mean-value k-point, away from Γ, VASP relaxed 43 defect structures with PBEsol, and then, with r²SCAN, the best at each charge that the defect held. A relaxation stops, often at its first step in the second functional, once it is predicted to gain under 4 meV more in the first or 8 meV in the second, and that gain is counted. One that runs out of steps may have up to 50 meV left. The size correction (after Kumagai and Oba) uses a static permittivity of 13 to 27 by axis. Of two sites it is on the one that is lowest at a charge of −3, by 0.68 eV in PBEsol. Its other charges were started only there, and on another site its levels may differ.", "VASP then ran HSE06 on five of the defect's structures and on the perfect cell, with the atoms held. Those are the states that were stable in r²SCAN or might become so, and the hybrid hasn't tested any other charge. The valence-band top is the perfect cell's highest level, moved by r²SCAN's step from its k-point to the true top, and the gap of 4.8 eV is HSE06's by our DFT code. These values leave out spin–orbit coupling, which narrows the ground state's gap by 0.05 eV.", "As the Fermi level rises through the gap, the defect's charge goes from +1 to 0, then −1, then −2, then −3. (+1/0) lies 0.23 eV above the valence-band top and 4.57 eV below the conduction-band bottom. (0/−1) lies 0.57 eV above the valence-band top and 4.22 eV below the conduction-band bottom. (−1/−2) lies 0.88 eV above the valence-band top and 3.92 eV below the conduction-band bottom. (−2/−3) lies 1.26 eV above the valence-band top and 3.53 eV below the conduction-band bottom.", "Counting from the valence-band top, the study from r²SCAN's energies, in the same gap, has (+1/0) at 0.37 eV; (0/−1) at 0.67 eV; (−1/−2) at 1.03 eV; (−2/−3) at 1.36 eV. Not all of that study's levels are settled.", "At a charge of −3, its 4 nearest O (at first 1.41 to 1.55 Å away) move about 0.25 Å outwards. At a charge of −2, with one unpaired electron and 52% of the atoms' spin on one Sn, its 4 nearest O (at first 1.41 to 1.55 Å away) move about 0.2 Å outwards. At a charge of −1, with two unpaired electrons and 49% of the atoms' spin on two Sn, its 4 nearest O (at first 1.41 to 1.55 Å away) move about 0.2 Å outwards. At a charge of 0, with one unpaired electron and 67% of the atoms' spin on one Sn and one O, one Sn atom nearby moves 1.1 Å towards the site, and then has 5 O at 1.93 to 2.23 Å. At a charge of +1, one Sn atom nearby moves 1.1 Å towards the site, and then has 5 O at 1.94 to 2.26 Å.", "At a charge of +1, HSE06 leaves a force of 0.7 eV/Å, net of any in the perfect cell, on an atom, so that state might gain up to some tenths of an eV by relaxing.", "In the study in r²SCAN, the last hole at a charge of +1 is bound hardly more deeply, if at all, than one that traps itself in the perfect crystal, which gains 0.60 eV with its self-interaction avoided. So it may belong or pass to the host, and that charge may not be stable. HSE06 often makes so wide a gap too narrow, by a few tenths of an eV or, in the widest, by over 2 eV, so levels may lie further from one edge or both than is given, and one just inside the true gap may be missed."], "on_the_method": {"known_error": "This sort of defect wasn't checked systematically, but donors' levels deeper than 0.1 eV were 0.3 eV from measured ones on average, and anion vacancies' 0.5 eV."}}, "run_times": {"this_property": ["Our DFT code, r²SCAN single point (24 atoms, 60 k-points): 15 s on 4 vCPUs (AMD EPYC).", "Our DFT code, HSE06 single point with band energies (24 atoms, 36 k-points, bands at 1 k-point): 51 s on 16 vCPUs (AMD EPYC).", "Our DFT code, r²SCAN single point with band energies (24 atoms, 147 k-points, bands at 4 k-points): 25 s on 4 vCPUs (AMD EPYC).", "Our DFT code, r²SCAN DFPT Γ-point phonons, permittivity and Born charges with their ground state (24 atoms, 60 k-points, further k-points of its own for the field's response): 56 s on 16 vCPUs (AMD EPYC).", "pydefect, finite-size charge corrections, 50 runs: 2 to 4 s each on 4 vCPUs, summing to 2.1 min.", "Its runs, timed or not, include those on the perfect crystal, and the semilocal search for the defect's structures."]}}